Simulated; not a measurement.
{"formula": "CrHfTaO6", "space_group": "P4_2nm", "property": "refractive index and optical absorption", "method": {"name": "r²SCAN+U by independent particles, moved to HSE06's gap, without excitons, local fields, phonons or spin–orbit coupling", "program": "dft", "known_error": "We have no test on magnets, and in our tests on 54 other crystals with direct gaps over 1.2 eV, it missed the refractive index measured below the gap by 3% on average."}, "notes": ["In a magnet one shift for all transitions is crude, and those within an ion's own shell, which colour many such crystals, are missing.", "The onsets share the error of HSE06's gap. In our tests on 44 magnetic insulators of 3d metals, HSE06 missed the measured gap, mostly an edge of absorption, by 0.7 eV on average, and was usually too wide.", "The remaining notes are on the crystal's structure and ground state.", "In our tests on oxides, the gap in r²SCAN with a U missed measured ones by 0.5 eV on average, and was about as often too wide as too narrow.", "r²SCAN+U can choose the wrong magnetic order, or give one to a crystal that really has none."], "caution": "Some of these results are doubtful; see the notes after them.", "structure": {"cell": {"a": 4.713, "c": 9.266}, "sites": [["Cr", "2a", 0, 0, 0], ["Hf", "2a", 0, 0, 0.3308], ["Ta", "2a", 0, 0, 0.6659], ["O", "4c", 0.189, 0.189, 0.8325], ["O", "4c", 0.1984, 0.1984, 0.5078], ["O", "4c", 0.2003, 0.2003, 0.162]], "relaxed_in": "r²SCAN+U (U = 1 eV on Cr)", "starting_structure": "a calculated one from the Alexandria database"}, "values": {"refractive_index_at_long_wavelengths": 2.13, "electronic_permittivity": 4.53, "refractive_index_at_589_nm": 2.18, "refractive_index_at_589_nm_by_polarisation": {"across c": 2.14, "along c": 2.26}, "birefringence_at_long_wavelengths": 0.113, "birefringence_at_589_nm": 0.119, "abbe_number": 32, "onset_of_direct_absorption_at_1_per_μm_eV": 4.51, "onset_above_band_gap_eV": 0.41, "onset_of_direct_absorption_at_10_per_μm_eV": 5.3, "direct_absorption_at_589_nm_per_μm": 0, "efficiency_of_an_ideal_solar_cell_0.5_μm_thick_by_direct_absorption_percent": 0.0}, "ground_state": {"method": "r²SCAN+U", "program": "dft", "energy_above_hull_meV_per_atom": 23, "magnetic_order": "antiferromagnetic"}, "notes_on_the_results": {"notes": ["Every transition is moved up by 1.39 eV, which makes the least direct gap 4.27 eV, as in HSE06. The band gap in HSE06 is 4.10 eV, and without phonons nothing is absorbed between the two.", "The transition across r²SCAN+U's least direct gap is weak: its Kane energy 2|p|²/m is 0.01 eV, as a mean over polarisations (0.02 across c and 0.00 along c). The first transition at that point whose mean Kane energy is 1 eV or more lies 1.67 eV higher.", "Some polarisation reaches 1 per μm at 4.46 eV, and at 4.66 eV all of them do, a spread of 0.20 eV. By axis, it is first reached at 4.63 eV across c and 4.47 eV along c.", "Up to 11 eV, the mean ε₂, smoothed, has peaks of 6.6 at 7.5 eV and 5.0 at 8.9 eV.", "The order of its spins splits polarisations that the given structure makes alike, so the spread of the onsets is unsure, and the birefringence may owe something to that order."]}, "run_times": {"this_property": ["HSE06 single point with band energies (36 atoms, 45 k-points, bands at 10 k-points, spin-polarised): 4.5 min on 32 vCPUs (AMD EPYC).", "r²SCAN+U single point with independent-particle optics, 2 runs (36 atoms, 96 k-points, spin-polarised): 2.0 min (1 k-point for the optics, 113 empty bands) and 98 min (155 empty bands) on 16 vCPUs (AMD EPYC).", "Together these used 29 vCPU-hours."]}}